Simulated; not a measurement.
{"formula": "La3DyO6", "space_group": "R-3", "property": "effective masses", "method": {"name": "r²SCAN without spin–orbit coupling or phonons, as the bare bands' conductivity masses, averaged over each edge's carriers at 300 K", "program": "Our DFT code and BoltzTraP2 26.3.1"}, "notes": ["A carrier's mass is the harmonic mean over directions.", "The distance to the next band is the least at one k-point, among the states within 0.1 eV of the edge.", "Real 4f levels, which are left out, can lie within the gap, and then take the place of a band edge.", "Coordinates of k are in the reciprocal axes of the conventional cell.", "The remaining notes are on the crystal's structure and ground state.", "Dy is calculated as trivalent, with its 4f electrons held in the core, so their moment and levels are left out. Its PAW file is pslibrary's, regenerated with an added f projector that was set by agreement with VASP.", "The gap in r²SCAN is usually too narrow, but the 4f levels that are left out, above all Pr's and Tb's, can really lie inside a wide gap, and make the real one narrower still."], "caution": "Some of these results are doubtful; see the notes after them.", "values": {"electron_mass_mₑ": 0.62, "electron_masses_by_direction_mₑ": {"in the ab plane": 0.65, "along c": 0.56}, "electron_density_of_states_mass_mₑ": 0.6, "effective_density_of_conduction_states_at_300_K_per_cm3": 1.2e+19, "conduction_bottom_at": "Γ", "distance_to_the_next_conduction_band_eV": 0.56, "hole_mass_mₑ": 7.6, "hole_masses_by_direction_mₑ": {"in the ab plane": 6.3, "along c": 14}, "hole_density_of_states_mass_mₑ": 16, "effective_density_of_valence_states_at_300_K_per_cm3": 1.5e+21, "valence_top_at": "near k = (0.07, 0.31, 0.22)", "distance_to_the_next_valence_band_eV": 0.0}, "structure": {"cell": {"a": 10.145, "c": 11.782}, "sites": [["La", "18f", 0.0385, 0.2661, 0.2089], ["Dy", "3a", 0, 0, 0], ["Dy", "3b", 0, 0, 0.5], ["O", "18f", 0.0274, 0.1846, 0.8777], ["O", "18f", 0.0304, 0.212, 0.4056]], "relaxed_in": "r²SCAN", "starting_structure": "a calculated one from the Alexandria database"}, "ground_state": {"method": "r²SCAN", "program": "our DFT code", "energy_above_hull_meV_per_atom": 6, "magnetic_order_without_4f_moments": "none"}, "notes_on_the_results": {"notes": ["The valence band comes within 0.02 eV of its top at Γ too."], "on_the_method": {"known_error": "We have no test on bands as narrow as its holes', whose masses depend strongly on the functional, and whose real carriers often hop as small polarons."}}, "run_times": {"this_property": ["Our DFT code, r²SCAN single point with band energies, 5 runs (20 atoms, 32 k-points): from 6 s (bands at 32 k-points) to 29 s (bands at 320 k-points) on 16 vCPUs, summing to 76 s.", "Our DFT code, r²SCAN single point with band energies (20 atoms, 32 k-points, bands at 1 k-point): 13 s on 4 vCPUs (Intel Xeon).", "BoltzTraP2, band interpolation and Boltzmann transport (20 atoms, 10 bands, 357 irreducible k-points): 7 s on 4 vCPUs (AMD EPYC).", "Together these used 22 vCPU-minutes."]}}